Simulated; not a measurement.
{"series": "Reduction of V(V) with n × fluoride, at a net charge of 0, to V(IV), with a proton for each electron", "what_changes": "the number of ligands, n", "about": "These values are gathered from the members' own records, and the series may have further members that aren't given here. A pair of members is compared in the methods that have both. The methods disagree on it if two put it in opposite orders, each by more than any stated margin, and it's otherwise too close to tell if one is within that margin. Signs are counted likewise. A percentage is null where the mean size is within the margin. Agreement between methods doesn't show that they're right.", "quantities": [{"quantity": "standard potential against the hydrogen electrode, in V, with 12 outer waters", "methods_and_checks": ["Single points in def2-TZVPD and SMD water, with any CCSD(T) in a local approximation (DLPNO) and near its basis limit, on B3LYP-D4's structures and vibrations of the lowest forms that a learned potential proposed, at 25 °C. Any CCSD(T) has ωB97M-V's outer waters. All methods share their arrangements, which scatter by about 6 kJ/mol a solute, so small differences between members may be chance. Against 76 potentials that were measured, or follow from measured constants, ωB97M-V's values with 12 outer waters were 0.20 V off on average (34% of their mean size), with a mean error of +0.12. The other methods' average misses were: PBE0-D3(BJ) 0.19, r²SCAN-D4 0.31, CCSD(T) 0.08 (on 12). Between like-charged cases that differ only in the ion or the ligand, the 104 changes were off by 35% of their measured mean size, and 96% of the 83 of 0.2 V or more had the right sign. Within one oxidation state, the 46 changes were off by 14% of their measured mean size, and 100% of the 35 of 0.2 V or more had the right sign. The check of ωB97M-V, whose marks were 0.3 V, 50% and 85%, was passed."], "members": [{"member": "n = 1", "note": "[VOF(OH)₂] + 2 H₂O + H⁺ + e⁻ ⇌ [VOF(OH)(H₂O)₃]. Its record lists a doubt.", "ωB97M-V": 1.13, "PBE0-D3(BJ)": 0.69, "r²SCAN-D4": 0.26}, {"member": "n = 2", "note": "[VOF₂(OH)(H₂O)₂] + H⁺ + e⁻ ⇌ [VOF₂(H₂O)₃]. Its record lists a doubt.", "ωB97M-V": 1.4, "PBE0-D3(BJ)": 1.25, "r²SCAN-D4": 0.61}, {"member": "n = 3", "note": "[VOF₃(H₂O)₂] + H⁺ + e⁻ ⇌ [VF₃(OH)(H₂O)₂]. Its record lists a doubt.", "ωB97M-V": 0.95, "PBE0-D3(BJ)": 0.79, "r²SCAN-D4": 0.25}], "agreement": {"margin": 0.05, "all methods": {"on_each_member's_sign": {"agree": 3, "disagree": 0}, "on_each_pair's_order": {"agree": 2, "disagree": 1}}, "PBE0-D3(BJ) against ωB97M-V": {"on_each_member's_sign": {"agree": 3, "disagree": 0}, "on_each_pair's_order": {"agree": 2, "disagree": 1}, "mean_difference": -0.25, "mean_absolute_difference_as_percent_of_the_mean_size": 21.6, "mean_absolute_difference_in_changes_between_members_as_percent_of_their_mean_size": 64.4}, "r²SCAN-D4 against ωB97M-V": {"on_each_member's_sign": {"agree": 3, "disagree": 0}, "on_each_pair's_order": {"agree": 2, "disagree": 0, "too_close_to_tell": 1}, "mean_difference": -0.787, "mean_absolute_difference_as_percent_of_the_mean_size": 67.8, "mean_absolute_difference_in_changes_between_members_as_percent_of_their_mean_size": 37.8}}}, {"quantity": "standard potential against the hydrogen electrode, in V, with no outer waters", "methods_and_checks": ["Single points in def2-TZVPD and SMD water, with any CCSD(T) in a local approximation (DLPNO) and near its basis limit, on B3LYP-D4's structures and vibrations of the lowest forms that a learned potential proposed, at 25 °C. Each species' form was chosen by ωB97M-V, allowing for outer waters, and so needn't be its lowest without them, or in another method. Against 76 potentials that were measured, or follow from measured constants, ωB97M-V's values with no outer waters were 0.47 V off on average (83% of their mean size), with a mean error of +0.43. The other methods' average misses were: PBE0-D3(BJ) 0.36, r²SCAN-D4 0.27, LC-ωPBE-D3(BJ) 0.44, CCSD(T) 0.29 (on 12). Between like-charged cases that differ only in the ion or the ligand, the 104 changes were off by 29% of their measured mean size, and 99% of the 83 of 0.2 V or more had the right sign. Within one oxidation state, the 46 changes were off by 18% of their measured mean size, and 100% of the 35 of 0.2 V or more had the right sign. The check of ωB97M-V, whose marks were 0.3 V, 50% and 85%, was missed."], "members": [{"member": "n = 1", "note": "[VOF(OH)₂] + 2 H₂O + H⁺ + e⁻ ⇌ [VOF(OH)(H₂O)₃]. Its record lists a doubt.", "ωB97M-V": 0.66, "PBE0-D3(BJ)": 0.4, "r²SCAN-D4": -0.05, "LC-ωPBE-D3(BJ)": 0.57}, {"member": "n = 2", "note": "[VOF₂(OH)(H₂O)₂] + H⁺ + e⁻ ⇌ [VOF₂(H₂O)₃]. Its record lists a doubt.", "ωB97M-V": 1.17, "PBE0-D3(BJ)": 0.98, "r²SCAN-D4": 0.36, "LC-ωPBE-D3(BJ)": 1.17}, {"member": "n = 3", "note": "[VOF₃(H₂O)₂] + H⁺ + e⁻ ⇌ [VF₃(OH)(H₂O)₂]. Its record lists a doubt.", "ωB97M-V": 0.94, "PBE0-D3(BJ)": 0.84, "r²SCAN-D4": 0.29, "LC-ωPBE-D3(BJ)": 0.89}, {"member": "n = 4", "note": "[VOF₃(HF)(H₂O)] + H⁺ + e⁻ ⇌ [VF₄(H₂O)₂].", "ωB97M-V": 1.4, "PBE0-D3(BJ)": 1.27, "r²SCAN-D4": 0.76, "LC-ωPBE-D3(BJ)": 1.36}], "agreement": {"margin": 0.05, "all methods": {"on_each_member's_sign": {"agree": 3, "disagree": 0, "too_close_to_tell": 1}, "on_each_pair's_order": {"agree": 6, "disagree": 0}}, "PBE0-D3(BJ) against ωB97M-V": {"on_each_member's_sign": {"agree": 4, "disagree": 0}, "on_each_pair's_order": {"agree": 6, "disagree": 0}, "mean_difference": -0.17, "mean_absolute_difference_as_percent_of_the_mean_size": 16.3, "mean_absolute_difference_in_changes_between_members_as_percent_of_their_mean_size": 22.0}, "r²SCAN-D4 against ωB97M-V": {"on_each_member's_sign": {"agree": 3, "disagree": 0, "too_close_to_tell": 1}, "on_each_pair's_order": {"agree": 6, "disagree": 0}, "mean_difference": -0.702, "mean_absolute_difference_as_percent_of_the_mean_size": 67.4, "mean_absolute_difference_in_changes_between_members_as_percent_of_their_mean_size": 23.3}, "LC-ωPBE-D3(BJ) against ωB97M-V": {"on_each_member's_sign": {"agree": 4, "disagree": 0}, "on_each_pair's_order": {"agree": 6, "disagree": 0}, "mean_difference": -0.045, "mean_absolute_difference_as_percent_of_the_mean_size": 4.3, "mean_absolute_difference_in_changes_between_members_as_percent_of_their_mean_size": 11.4}}}]}